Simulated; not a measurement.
{"material": "amorphous Ge₄₈As₁₃Te₃₉", "nominal_atomic_percent": {"As": 13.0, "Ge": 48.0, "Te": 39.0}, "how_its_cells_were_made": "A learned potential (a NEP) cooled 6 melts of about 100 atoms (starting temperature 1200 K) at 0.7 K/ps, under 0.3 GPa, and another, PET-MAD, annealed them. VASP, in r²SCAN+rVV10 without spin, then relaxed each glass's atoms and volume at 0 K. The melts were cooled under a load, which was chosen to bring six trial glasses near their measured densities. So fast a quench leaves more disorder than a real glass has, and the composition may really crystallise or unmix.", "cells": 6, "density": {"method": "The volume that VASP's r²SCAN+rVV10 gave after the learned potential's quench.", "known_error": "It was about 4% under the measured density in 32 chalcogenide glasses and films.", "g_per_cm3": 5.42}, "thermal_conductivity": {"method": "Calculated by the harmonic theory of Allen and Feldman, in r²SCAN+rVV10 without spin, by our plane-wave PAW DFT code. That relaxed each cell's atoms again at its volume, to 0.003 eV/Å, and found its force constants by perturbation theory, at 300 eV and Γ. They were interpolated to 4×4×4 wavevectors. The long-ranged forces of the Born charges are left out in every cell, where the filled and empty levels at that k-point, which may be a defect's, lie within 0.5 eV, and the levels there are smeared by 0.05 eV. A mode's diffusivity sums its couplings to the others by the heat flux, and we gave that sum's delta function a Gaussian's standard deviation of 0.36 to 0.39 meV, which is four spacings of the lower half of the modes. The modes have Bose–Einstein statistics, and the structure is frozen at every temperature. Anharmonicity, the long free paths of sound waves, any electrons' heat and a film's interfaces are left out.", "known_error": "It usually reads low, and it failed its check on changes. For about 35 chalcogenide glasses and films at room temperature, it gave a median of about 0.75 of the measured value, and 0.6 to 1.15 for eight in ten. Most bulk selenides read about 0.7, as did Ge₂Sb₂Te₅, the best-measured film, while one laboratory's films and two Te-rich glasses mostly read high. It followed the changes among bulk Ge–Ga–Se glasses, but among like tellurides it did worse than assuming none. Other temperatures are unchecked, and many such glasses soften or crystallise below 600 K.", "numerical_tests": "In tests on about ten chalcogenide cells, another k-point moved the value at 300 K by up to 4%, and the recommended 500 eV by about 1% at most. Leaving out the Born charges' forces lowered it by 2 to 6%. VASP's force constants, with our own sum, gave 7% more in one cell. Twice the atoms moved GeSe₂'s by −1 ± 3%.", "at_300_k_w_per_m_k": 0.176, "its_standard_error_over_the_cells": 0.004, "by_cell_at_300_k_w_per_m_k": {"1": 0.173, "2": 0.164, "3": 0.188, "4": 0.173, "5": 0.172, "6": 0.188}, "thermal_diffusivity_at_300_k_mm2_per_s": 0.128, "by_temperature_w_per_m_k": {"100 K": 0.161, "150 K": 0.17, "200 K": 0.174, "250 K": 0.175, "300 K": 0.176, "400 K": 0.177, "500 K": 0.178, "600 K": 0.178}}, "minimum_thermal_conductivity": {"method": "Cahill and Pohl's formula, for comparison, with the speeds of sound from Voigt's averages of VASP's r²SCAN+rVV10 elastic constants. For those a learned potential proposed how the ions follow a strain.", "known_error": "It reads high. For about 35 chalcogenides, the value at 300 K was a median 1.3 times the measured one, and 1.1 to 2.1 for eight in ten. Such cells' Young's moduli average about 14% under the measured ones, so the speeds are probably a little low.", "longitudinal_and_transverse_speeds_km_per_s": [2.8, 1.54], "at_300_k_w_per_m_k": 0.34, "at_high_temperature_w_per_m_k": 0.35}, "thermodynamics": {"method": "Our harmonic sums over the same r²SCAN+rVV10 modes of our DFT code, at constant volume.", "known_error": "They weren't checked against measurements. They leave out anharmonicity, expansion, the glass transition and the configurational entropy.", "heat_capacity_j_per_g_k": {"100 K": 0.196, "150 K": 0.228, "200 K": 0.242, "250 K": 0.25, "300 K": 0.254, "400 K": 0.258, "500 K": 0.261, "600 K": 0.262}, "vibrational_entropy_at_300_k_j_per_k_and_mole_of_atoms": 42.8, "zero_point_energy_mev_per_atom": 23.6}, "vibrations": {"method": "Our sums over the same harmonic r²SCAN+rVV10 modes and Allen–Feldman diffusivities of our DFT code, with the cells pooled. A participation ratio is 1 where all atoms share a mode's energy equally.", "known_error": "They weren't checked against measurements. In four cells of various glasses, VASP's wavenumbers agreed within about 5 cm⁻¹ (root mean square). So small a cell describes the lowest band poorly, and overstates a localised mode's participation ratio.", "columns": ["per cent of the modes", "their mean diffusivity in mm²/s", "per cent of the conductivity at 300 K", "their mean participation ratio at Γ"], "by_wavenumber_per_cm": {"0 to 20": [1.4, 0.674, 7.9, 0.29], "20 to 40": [7.8, 0.334, 21.0, 0.41], "40 to 60": [12.8, 0.239, 24.8, 0.43], "60 to 80": [14.0, 0.178, 20.0, 0.48], "80 to 100": [10.5, 0.126, 10.6, 0.43], "100 to 120": [5.4, 0.078, 3.3, 0.28], "120 to 140": [6.1, 0.057, 2.8, 0.25], "140 to 160": [6.8, 0.051, 2.8, 0.24], "160 to 180": [7.5, 0.04, 2.3, 0.2], "180 to 200": [6.9, 0.032, 1.7, 0.16], "200 to 220": [6.7, 0.027, 1.3, 0.14], "220 to 240": [6.2, 0.019, 0.9, 0.12], "240 to 260": [5.0, 0.014, 0.5, 0.1], "260 to 280": [2.3, 0.009, 0.1, 0.06], "280 to 300": [0.5, 0.001, 0.0, 0.03], "300 to 320": [0.1, 0.0, 0.0, 0.03]}}, "run_times": ["r²SCAN+rVV10 relaxation, perturbation theory and Allen–Feldman sums in our DFT code, 6 runs (97 to 103 atoms): 793 to 1,028 s each on 16 vCPUs (AMD EPYC)."]}